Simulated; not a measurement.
{"formula": "Li4ScCrO6", "space_group": "C2", "property": "magnetic ground state among collinear orders", "method": {"name": "r²SCAN+U (U = 1 eV on Cr)", "program": "dft", "known_error": "On oxides and halides with a U in our tests, it told rightly whether a magnet has a net moment or is an antiferromagnet in 158 of 184, missed measured ordered moments by 0.3 μB on average, and gave an order to 10 of 11 that really have none. Its competing phases and elements may have used any of our builds. Put on one zero, their energies agreed within 0.13 meV per atom in nine of ten, but about one magnetic run in fifty ended in another state."}, "notes": ["The moments are spins alone, and a site's is that within a sphere whose radius is about 0.4 of its atom's shortest bond.", "A label such as O1 counts that element's sites, in the structure's order."], "caution": "Some of these results are doubtful; see the notes after them.", "structure": {"cell": {"a": 5.064, "b": 8.87, "c": 5.013, "beta": 108.93}, "sites": [["Li", "2a", 0, 0, 0], ["Li", "2a", 0, 0.3114, 0], ["Li", "2a", 0, 0.6415, 0], ["Li", "2b", 0, 0.1587, 0.5], ["Sc", "2b", 0, 0.8164, 0.5], ["Cr", "2b", 0, 0.4863, 0.5], ["O", "4c", 0.223, 0.4872, 0.2816], ["O", "4c", 0.2273, 0.6441, 0.7372], ["O", "4c", 0.2326, 0.3385, 0.7325]], "relaxed_in": "r²SCAN+U (U = 1 eV on Cr)", "starting_structure": "a calculated one from the Open Quantum Materials Database"}, "values": {"magnetic_order": "ferromagnetic", "kind_of_order_is_decided_in_this_method": false, "net_moment_μB_per_formula_unit": 1.0, "magnetisation_T": 0.11, "site_moments_μB": {"Cr": 0.93, "O1": -0.07}, "list_of_orders": [{"order": "parallel spins", "energy_meV_per_magnetic_atom": 0}, {"order": "spins opposed in all of the Cr–Cr pairs at 5.01 Å, none at 5.06 Å and none at 5.11 Å", "energy_meV_per_magnetic_atom": 0.5}, {"order": "spins opposed in none of the Cr–Cr pairs at 5.01 Å, all at 5.06 Å and half at 5.11 Å", "energy_meV_per_magnetic_atom": 2.9}, {"order": "spins opposed in half of the Cr–Cr pairs at 5.01 Å, all at 5.06 Å and half at 5.11 Å", "energy_meV_per_magnetic_atom": 3.6}]}, "ground_state": {"method": "r²SCAN+U", "program": "dft", "energy_above_hull_meV_per_atom": 90}, "notes_on_the_results": {"notes": ["By their coarse meshes of k-points, the list's energies can be several meV off.", "The magnetic order is undecided, since the lowest states are too close to rank with confidence. One of them has opposed spins and no net moment, and the values are for another.", "This is the lowest state found from eight collinear starts. The list's distances and energies, per Cr, are from rougher runs with fewer k-points, on the structure relaxed from parallel spins. With the full k-points, and relaxed only where that promised a gain, the best other state lies 0.5 meV per Cr higher. The gap depends on the order: in r²SCAN+U and on the same k-points, another state, with opposed spins and no net moment, has a gap that is 0.14 eV wider. The list leaves out further states, from +4.1 up.", "The electrons with a U may settle in several states, and this is the lowest that a search found in this cell.", "In our tests on oxides of tetravalent or pentavalent Cr, so narrow a gap in r²SCAN with a U was typically a quarter of HSE06's. So it may be several times too narrow, though the only one that we could set against measurement was too wide."]}}